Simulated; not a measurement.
{"step": "CHNH* → CNH* + H*", "face": "NbSi₂(10-12)", "about": "Part of a network of reactions for the thermal atomic layer deposition of NbSi2 on itself. The slab was cut from the crystal at rev-vdW-DF2's lattice (a = 4.810, c = 6.607 Å), and is 7.6 Å thick, with its lowest 52% of atoms held and Si outermost. In rev-vdW-DF2 it had the lowest surface energy, by only 1 to 3%, of 24 endings of 6 low-index faces that aren't polar, each in its smallest cell, at chemical potentials midway between those of the film's equilibria with its two neighbouring solids. In rev-vdW-DF2's tests of this slab with Cl, CO and an adatom, a finer k-mesh than the energies' moved an energy of adsorption by up to 0.006 eV (0.5%), a wider cell (where the site was the same) by 0.01 eV (1.0%), and more held layers by 0.03 eV (2.5%), where the percentages are of those energies' mean size.", "method": "Plane-wave PAW DFT in our DFT code. rev-vdW-DF2 made the structures and vibrations, from starts that learned potentials proposed, and r²SCAN+rVV10, optB88-vdW and RPBE are single points on those structures. optB88-vdW is close kin to rev-vdW-DF2, so their agreement shows little, and RPBE has no dispersion, so it binds large fragments too weakly. A star marks what is adsorbed. Each fragment is alone in its cell on a clean face, where a film that grows is crowded and rough. Energies are electronic, with no zero-point energy unless they say so. The slab is Nb27Si60, with its lowest 45 atoms held, in a cell of 1.53 nm² by 22.5 Å, with a dipole correction. Its k-mesh is 2×2 shifted for structures and 3×3 shifted for energies, which are extrapolated from a Gaussian smearing of 0.2 eV. Each energy had a search for lower electronic states. rev-vdW-DF2's also tested for a magnet, and the other methods have spin only where it found one. Wavenumbers are with the slab held still, so by the reduced mass the stretch of a bond to one of its atoms is too low, by up to about half where that atom is much the lighter. Reactants and products are each at their lowest found, and apart, from runs that aren't among those timed here. Atoms count as bonded within 1.22 times the sum of their covalent radii plus 0.1 Å, and hollows of different stacking aren't told apart.", "search": "The learned potential PET-MAD began 18 scans and 40 guesses with the bonds half made, and refined the lowest, which it also tried at 24 other places. Another learned potential climbed from 32 copies of the lowest tops. DFT tried 3 of the lowest paths, and a lower one may exist. Moves between sites and conformers are taken to be faster than the step. One calculator jumped between all these structures, which is the likely cause of any warning on its trajectory's energy.", "known_errors": ["Against 15 barriers of small molecules on Ru, Rh, Ir and NiAl, derived from measurements (three are those of functionals that match molecular beams, one of them RPBE), the mean absolute error was 0.41 eV (46% of the mean size) in rev-vdW-DF2, 0.50 (55%) in r²SCAN+rVV10, 0.35 (39%) in optB88-vdW and 0.16 (18%) in RPBE. On average rev-vdW-DF2 put the 7 from the gas 0.56 eV (77%) too low, the 5 splittings on the surface 0.29 eV (31%) too low and the 3 recombinations 0.28 eV (22%) too high. In rev-vdW-DF2, 29 differences between them of over 0.2 eV (0.87 on average) were 58% off, and 86% had the right sign. So rev-vdW-DF2 missed our pass mark (0.2 eV and 25%, with differences under 50% off and 85% right in sign). RPBE met it. Trends between faces are barely tested. No measured case had a halogen, a precursor or a large ligand, or was on Mo or a silicide.", "A random 162 steps were searched again on PET-MAD alone, about three times as hard and from another seed. In rev-vdW-DF2 its top was over 0.1 eV lower (about 14% of a typical barrier) in 24, and that much higher in 11. Only 10 of the lower ones were converged saddles that lead to the products, and those were at most 0.5 eV lower.", "As a test of the program alone, VASP made r²SCAN+rVV10 single points on the same structures for 1099 steps of smaller fragments without spin. Its barriers differed from our DFT code's by a mean 0.004 eV (0.6% of their mean size), and by at most 0.03."], "outcome": "The top is a saddle that was converged on DFT's forces, with a negative curvature along its mode. DFT relaxations from its two sides gave the structures before and after it. Those could stop at 0.05 eV/Å, so either may be a shelf and no true minimum.", "top_above_the_reactants_eV": {"rev-vdW-DF2": 1.02, "r²SCAN+rVV10": 1.15, "optB88-vdW": 1.11, "RPBE": 1.13, "range": "0.13 eV, 12% of their mean size (0.13 eV without RPBE)"}, "reaction_energy_eV": {"rev-vdW-DF2": -0.16, "r²SCAN+rVV10": -0.21, "optB88-vdW": -0.13, "RPBE": -0.04, "range": "0.17 eV, 126% of their mean size (0.08 eV without RPBE)", "signs": "agree"}, "rates": {"about": "By transition-state theory, at kT/h over the highest in free energy of the top and the two sides, with no tunnelling, diffusion or count of equivalent paths. Where two fragments meet, a constant is per site, and is to be multiplied by both coverages. The adsorbate's atoms vibrate harmonically on a rigid slab, with imaginary modes and those under 50 cm⁻¹ raised to that, which understates the entropy of what is loosely bound.", "°C": [200, 300, 400], "forward": {"rev-vdW-DF2_zero_point_change_to_the_top_eV": -0.16, "rev-vdW-DF2_prefactor_over_the_top_at_300_°C_per_s": "9.3e+12", "log10_rate_constant_per_s": {"rev-vdW-DF2": [3.7, 5.4, 6.6], "r²SCAN+rVV10": [2.3, 4.2, 5.6], "optB88-vdW": [2.8, 4.6, 5.9], "RPBE": [2.6, 4.4, 5.8], "range": [1.4, 1.2, 1.0], "range_without_RPBE": [1.4, 1.2, 1.0]}}, "backward": {"rev-vdW-DF2_zero_point_change_to_the_top_eV": -0.06, "rev-vdW-DF2_prefactor_over_the_top_at_300_°C_per_s": "1.3e+13", "log10_rate_constant_per_s": {"rev-vdW-DF2": [1.1, 3.3, 4.8], "r²SCAN+rVV10": [-0.9, 1.6, 3.3], "optB88-vdW": [0.3, 2.6, 4.2], "RPBE": [1.2, 3.3, 4.8], "range": [2.1, 1.7, 1.5], "range_without_RPBE": [2.0, 1.7, 1.5]}}}, "in_rev-vdW-DF2": {"apart": {"CHNH*": "C to 1 Nb and 1 Si; N to 1 Nb and 1 Si", "CNH*": "C to 1 Nb and 2 Si; N to 1 Nb and 1 Si", "H*": "H to 1 Nb and 1 Si"}, "along_the_path": {"before": {"eV_against_the_top_on_the_structures_mesh": -0.34, "parting_C1–H2_Å": 1.14, "bonded": "C to 2 Nb and 1 Si; H to 1 Nb; N to 1 Nb and 1 Si"}, "top": {"eV_against_the_top_on_the_structures_mesh": 0.0, "parting_C1–H2_Å": 1.51, "bonded": "C to 2 Nb and 1 Si; H to 1 Nb; N to 1 Nb and 1 Si"}, "after": {"eV_against_the_top_on_the_structures_mesh": -0.41, "parting_C1–H2_Å": 2.38, "bonded": "C to 2 Nb and 1 Si; H to 1 Nb and 1 Si; N to 1 Nb and 1 Si"}}, "at_the_top": {"bonds_to_the_slab_Å": {"C1–Si(s)": [1.89], "C1–Nb(s)": [2.21, 2.29], "H2–Nb(s)": [1.86], "N3–Si(s)": [1.97], "N3–Nb(s)": [2.26]}, "own_bonds_Å": {"C1–N3": 1.41, "N3–H4": 1.02}, "bader_charge_e": -1.83, "bader_charges_e": {"C1": -0.77, "H2": -0.12, "N3": -1.33, "H4": 0.39}, "work_function_eV": {"clean": 4.98, "with_it": 4.69}, "d_band_centre_of_the_bonded_atoms_when_clean_eV": 0.62, "largest_move_of_a_slab_atom_Å": 0.28, "wavenumbers_cm-1": "992i 313 363 422 502 536 630 781 1075 1210 1641 3380", "structure_Å": "C1 0.00 0.00 0.59; H2 -0.41 -1.45 0.77; N3 -1.29 0.51 0.84; H4 -1.36 1.29 1.50; Nb(s) -0.66 1.25 -1.20; Nb(s) 0.65 -1.64 -0.75; Si(s) 1.61 0.91 0.24; Si(s) -2.91 0.17 -0.23"}}, "run_times": ["a search for a fragment's poses with the learned potential PET-MAD (91 atoms): 196 s on 16 vCPUs (Intel Xeon).", "a search for a step's saddles with the learned potential PET-MAD (91 atoms): 823 s on 16 vCPUs (AMD EPYC).", "rev-vdW-DF2 search for a saddle and its ends in our DFT code, with the learned potential PET-MAD choosing the steps, 2 runs (91 atoms): 464 to 632 s each on 16 vCPUs (AMD EPYC, Intel Xeon).", "rev-vdW-DF2 relaxation of a slab in our DFT code (87 atoms): 33 s on 16 vCPUs (AMD EPYC).", "rev-vdW-DF2 single point on a slab in our DFT code, with a search for lower electronic states, 3 runs (87 to 91 atoms): 16 to 309 s each on 16 vCPUs (AMD EPYC, Intel Xeon).", "r²SCAN+rVV10 single point on a slab in our DFT code, with a search for lower electronic states, 2 runs (87 to 91 atoms): 126 to 157 s each on 16 vCPUs (AMD EPYC, Intel Xeon).", "optB88-vdW single point on a slab in our DFT code, with a search for lower electronic states, 2 runs (87 to 91 atoms): 36 to 86 s each on 16 vCPUs (AMD EPYC, Intel Xeon).", "RPBE single point on a slab in our DFT code, with a search for lower electronic states, 2 runs (87 to 91 atoms): 31 to 36 s each on 16 vCPUs (AMD EPYC).", "searches for saddles and their ends with a learned potential, and not DFT (91 atoms): 27 s on one shared H100.", "rev-vdW-DF2 force constants of an adsorbate by finite differences in our DFT code (91 atoms): 440 s on 16 vCPUs (Intel Xeon)."]}